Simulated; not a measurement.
{"formula": "Ta2WRh", "space_group": "P4/mmm", "property": "electric field gradients and quadrupole couplings", "method": {"name": "r²SCAN", "program": "dft", "known_error": "In our tests on 74 crystals, 83 quadrupole couplings of various elements lay typically 10% from the measured ones, and within 25% four times in five, though small ones can be far off."}, "notes": ["The gradients are for atoms at rest. Vzz is the tensor's principal value of largest size. A coupling is the size of eQVzz/h, for the isotope's tabulated quadrupole moment Q (Stone, IAEA, INDC(NDS)-0833, 2021).", "Spin–orbit coupling is left out, which can move the gradients at and beside Ta and W. In our tests it moved some heavy elements' by next to nothing, and Bi's in Bi₂Se₃ by over half.", "We haven't compared a gradient at W with measurement, so the known error doesn't cover it."], "caution": "Some of these results are doubtful; see the notes after them.", "values": {"sites": {"Ta": {"Vzz_1e21_V_per_m2": 3.65, "asymmetry": 0.0, "Vzz_axis": "along c", "isotope": "181Ta", "quadrupole_coupling_size_MHz": 280, "highest_NQR_line_MHz": 60.0}, "W": {"Vzz_1e21_V_per_m2": 12.6, "asymmetry": 0.0}, "Rh": {"Vzz_1e21_V_per_m2": -7.92, "asymmetry": 0.0}}}, "structure": {"cell": {"a": 3.224, "c": 6.297}, "sites": [["Ta", "2g", 0, 0, 0.2473], ["W", "1c", 0.5, 0.5, 0], ["Rh", "1d", 0.5, 0.5, 0.5]], "relaxed_in": "r²SCAN", "starting_structure": "a calculated one from the Alexandria database"}, "ground_state": {"method": "r²SCAN", "program": "dft", "energy_above_hull_meV_per_atom": 30, "magnetic_order": "none"}, "notes_on_the_results": {"notes": ["By Löwdin's projections, Ta's d orbitals hold 3.94 electrons, and dxy + dx²−y² − (dxz + dyz)/2 − dz² is +0.03, with z along the axis of Vzz. These counts move charge from anions to cations, so they compare only between sites with like neighbours, and to about 0.03 electron. A positive imbalance makes Vzz more positive, but uneven p orbitals, which aren't counted, often outweigh it.", "At W and Rh, a coarser mesh of k-points may change the gradient by up to a quarter, or by 0.04 × 10²¹ V/m² where it is small."]}, "run_times": {"this_property": ["r²SCAN single point with electric field gradients (4 atoms, 15,000 k-points): 14 s on 16 vCPUs (AMD EPYC).", "r²SCAN single point with electric field gradients (4 atoms, 5,832 k-points): 18 s on 4 vCPUs (AMD EPYC).", "r²SCAN single point (4 atoms, 3,150 k-points): 17 s on 4 vCPUs (AMD EPYC).", "Together these used 6.1 vCPU-minutes."]}}